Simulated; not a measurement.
{"formula": "Cd2P3I", "space_group": "C2/c", "property": "refractive index and optical absorption", "method": {"name": "r²SCAN by independent particles, moved to HSE06's gap, without excitons, local fields, phonons or spin–orbit coupling", "program": "dft", "known_error": "In our tests on 54 crystals with direct gaps over 1.2 eV, it missed the refractive index measured below the gap by 3% on average, while Abbe numbers were about a quarter too high, and absorption near the edge was often only half the measured."}, "notes": ["The onsets share the error of HSE06's gap. In our tests on 150 semiconductors to which it gave 1 to 4 eV, HSE06 missed the measured gap by 0.3 eV on average, and was up to about 1 eV too narrow in ionic ones.", "Coordinates of k are in the reciprocal axes of the conventional cell.", "The remaining notes are on the crystal's structure and ground state.", "A measured crystal that otherwise matches it is reported with a distortion to a lower symmetry, which the calculated one lacks.", "The gap in r²SCAN is typically 20 to 30% too narrow, by our tests."], "values": {"refractive_index_at_long_wavelengths": 2.96, "electronic_permittivity": 8.77, "refractive_index_at_589_nm": 3.4, "refractive_index_at_589_nm_by_polarisation": {"along b": 3.36, "at 22° from a": 3.4, "at 31° from c": 3.45}, "birefringence_at_long_wavelengths": 0.049, "birefringence_at_589_nm": 0.091, "abbe_number": null, "onset_of_direct_absorption_at_1_per_μm_eV": 2.35, "onset_above_band_gap_eV": 0.57, "onset_of_direct_absorption_at_10_per_μm_eV": 2.6, "direct_absorption_at_589_nm_per_μm": 0, "efficiency_of_an_ideal_solar_cell_0.5_μm_thick_by_direct_absorption_percent": 11.1}, "structure": {"cell": {"a": 8.32, "b": 9.355, "c": 7.581, "beta": 99.5}, "sites": [["Cd", "8f", 0.2485, 0.1422, 0.221], ["P", "4e", 0, 0.305, 0.25], ["P", "8f", 0.1105, 0.4545, 0.461], ["I", "4e", 0, 0.8788, 0.25]], "relaxed_in": "r²SCAN", "starting_structure": "a measured one from the Crystallography Open Database"}, "ground_state": {"method": "r²SCAN", "program": "dft", "energy_above_hull_meV_per_atom": 4, "magnetic_order": "none"}, "notes_on_the_results": {"notes": ["Every transition is moved up by 0.41 eV, which makes the least direct gap 2.31 eV, as in HSE06. The band gap in HSE06 is 1.79 eV, and without phonons nothing is absorbed between the two.", "The transition across r²SCAN's least direct gap, at a point near k = (0, 0.44, 0), is allowed: its Kane energy 2|p|²/m is 1.02 eV, as a mean over polarisations.", "The polarisations' onsets lie close together: their spread, from where one reaches 1 per μm to where all do, is 0.05 eV.", "Up to 9 eV, the mean ε₂, smoothed by 0.1 eV, has peaks of 12 at 3.5 eV and 13 at 5.1 eV.", "The mean index rises by 0.5725 from 656 to 486 nm, for an Abbe number of 4.2, which doesn't count, since the crystal absorbs at or near those wavelengths.", "Sunlight (AM1.5G) offers 20.0 mA/cm² above the band gap of 1.79 eV, of which a film 500 nm thick on a mirror, with no reflection at its front, absorbs 8.3 by direct transitions. With only the radiative loss of a perfect absorber with that gap, a film's efficiency would be 11.1%. With so indirect a gap a real film also absorbs with a phonon's help, as silicon does, and could be far more efficient.", "The remaining notes are on the crystal's structure and ground state.", "The crystal's relaxation began in space group Cc with 12 atoms in the primitive cell, and ended within 0.03 Å of the higher symmetry of space group C2/c."]}, "run_times": {"this_property": ["HSE06 single point with band energies (12 atoms, 63 k-points, bands at 9 k-points): 52 s on 16 vCPUs (AMD EPYC).", "r²SCAN single point with independent-particle optics (12 atoms, 60 k-points, 30-point k-mesh for the optics, 126 bands, k·p interpolation between the k-points): 93 s on 4 vCPUs (AMD EPYC).", "r²SCAN single point with independent-particle optics (12 atoms, 60 k-points, 1 k-point for the optics, 22 empty bands): 26 s on 4 vCPUs (AMD EPYC).", "Together these used 22 vCPU-minutes."]}}